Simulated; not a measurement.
{"formula": "Tl2TeI6", "space_group": "P2_1/c", "property": "an insulator's optical gap, which is its quasiparticle gap less the exciton's binding", "method": {"name": "G₀W₀ with the Wannier–Mott model, starting from the crystal as relaxed in r²SCAN+rVV10", "program": "dft", "as_run": ["Optical gap by G₀W₀, with the Wannier–Mott model in place of the Bethe–Salpeter equation, in the DFT code, from r²SCAN's states on its structure from r²SCAN+rVV10. Spin–orbit coupling, phonons and the ions' screening are left out."], "by_quantity": ["optical gap: G₀W₀ and the Wannier–Mott model, for the lowest exciton, which may be dark or indirect; with the binding by the Wannier–Mott model"], "in_general": "The lowest singlet exciton's binding energy is taken off G₀W₀'s gap from r²SCAN, which copper can make 1 eV too low. Spin–orbit coupling, phonons and the ions' screening are left out. The result missed 45 measured optical gaps above 3 eV by 0.4 eV on average, against HSE06's 0.8. It was 0.3 eV too high in d⁰ and f⁰ oxides under 5 eV, probably partly because our basis is incomplete, and averaged 0.3 too low above 5 eV. The DFT code calculates the quasiparticle levels and solves the equation. Our own scripts extrapolate both in k-points and basis, subtract the binding from the gap, and use the Wannier–Mott formula for an exciton that is too wide.", "caveats": ["No parameter was fitted to measurement, but r²SCAN is G₀W₀'s usual start here because it came nearest to measured gaps in tests, which may have included this crystal."]}, "notes": ["Optical gap by G₀W₀, with the Wannier–Mott model in place of the Bethe–Salpeter equation, in the DFT code, from r²SCAN's states on its structure from r²SCAN+rVV10. Spin–orbit coupling, phonons and the ions' screening are left out."], "caution": "Some of these results are doubtful; see the notes after them.", "structure": {"cell": {"a": 7.682, "b": 8.34, "c": 13.541, "beta": 123.75}, "sites": [["Tl", "4e", 0.2903, 0.096, 0.753], ["Te", "2a", 0, 0, 0], ["I", "4e", 0.1619, 0.0061, 0.2553], ["I", "4e", 0.2266, 0.6947, 0.0394], ["I", "4e", 0.3616, 0.1917, 0.0443]], "relaxed_in": "r²SCAN+rVV10", "starting_structure": "a measured one from the Crystallography Open Database"}, "values": {"optical_gap_by_G₀W₀_and_the_Wannier–Mott_model_in_eV": "2.16 (with the binding by the Wannier–Mott model)", "energy_of_the_lowest_direct_exciton_by_G₀W₀_and_the_Wannier–Mott_model_in_eV": 2.29, "excess_of_the_least_direct_gap_over_the_band_gap_by_G₀W₀_before_the_exciton_in_eV": 0.13, "binding_energy_of_the_exciton_that_the_optical_gap_counts_in_eV": "0.27 (by the Wannier–Mott model)", "band_gap_by_G₀W₀_before_the_exciton_in_eV": 2.43, "is_found_to_have_a_dark_or_weak_lowest_exciton_with_no_bright_line_within_0.4_eV_(counted_as_no_if_its_brightness_isn't_calculated)": false}, "notes_on_the_results": {"notes": ["Band gap by G₀W₀: 2.43 eV, indirect, from a point near k = (0, 0.17, 0.17) to the zone-boundary point k = (0.5, 0, 0). The least direct gap is 2.56 eV, at the zone-boundary point k = (0.5, 0, 0). Here k is in the reciprocal axes of the conventional cell.", "The exciton is too wide for the equation's k-meshes, so its binding there isn't settled. The Wannier–Mott model stands in, with r²SCAN's masses and an electronic permittivity of 6.78 by perturbation theory, and the finest mesh sets a ceiling. Together they give a binding energy of 0.27 eV. These bands suit that model poorly, so the value is rough. The exciton's brightness isn't calculated.", "Optical gap: 2.16 eV, with a numerical error of about 0.15 eV. The binding energy is taken off the band gap, which lies a little under the least direct one.", "Spin–orbit coupling narrows r²SCAN's gap by 0.21 eV, which isn't included."], "on_the_method": {"caveats": ["The exciton is too wide for the equation's k-meshes, so its binding there isn't settled. The Wannier–Mott model stands in, with r²SCAN's masses and an electronic permittivity of 6.78 by perturbation theory, and the finest mesh sets a ceiling."], "uncertainty_of_the_calculation": {"optical gap": "0.15 eV"}}}, "run_times": {"this_calculation": ["G₀W₀@r²SCAN quasiparticle energies with their ground state, 2 runs (18 atoms): 26 s (4 k-points, 1,782 bands, 100 eV screening cutoff) and 92 s (1 k-point, 3,632 bands, 165 eV screening cutoff) on 16 vCPUs.", "G₀W₀@r²SCAN quasiparticle energies with their ground state, 2 runs (18 atoms): 29 s (8 k-points, 1,782 bands, 100 eV screening cutoff) and 2.4 min (1 k-point, 7,027 bands, 260 eV screening cutoff) on 60 vCPUs (AMD EPYC).", "G₀W₀@r²SCAN quasiparticle energies with their ground state, 2 runs (18 atoms, 1 k-point): 36 s (1,782 bands, 100 eV screening cutoff) and 63 s (1,922 bands, 105 eV screening cutoff) on 4 vCPUs (AMD EPYC).", "r²SCAN+rVV10 single point with band energies (18 atoms, 18 k-points, bands at 2 k-points): 20 s on 4 vCPUs (AMD EPYC).", "r²SCAN single point (18 atoms, 18 k-points): 16 s on 4 vCPUs (AMD EPYC).", "r²SCAN single point (18 atoms, 60 k-points): 14 s on 16 vCPUs (Intel Xeon).", "r²SCAN single point with band energies, 6 runs (18 atoms): from 12 s (60 k-points, bands at 10 k-points) to 28 s (60 k-points, bands at 53 k-points) on 16 vCPUs, summing to 1.8 min.", "r²SCAN single point with band energies (18 atoms, 18 k-points, bands at 2 k-points): 28 s on 4 vCPUs (Intel Xeon).", "r²SCAN DFPT permittivity and Born charges with their ground state (18 atoms, 36 k-points, 288-point k-mesh for the field's response in a reduced basis): 23 min on 16 vCPUs (Intel Xeon).", "BSE@r²SCAN singlet and triplet excitons with their ground state and RPA screening, 3 runs (18 atoms, 26 valence and 6 conduction bands, 579 empty bands in the screening, 50 eV screening cutoff): from 49 s (4 k-points) to 8.9 min (24 k-points) on 16 vCPUs (AMD EPYC), summing to 11 min.", "r²SCAN+SOC single point with band energies (18 atoms, 18 k-points, with a search for the band edges over many further k-points): 1.9 min on 16 vCPUs (Intel Xeon).", "Together these used 14 vCPU-hours."]}}